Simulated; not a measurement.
{"formula": "Sr2ZnWO6", "space_group": "P2_1/c", "property": "point defect", "of": {"defect": "F on O's site", "site": ["O", "4e", 0.3125, 0.2373, 0.0279]}, "method": {"name": "r²SCAN supercell at one k-point, searched from several starting structures in PBEsol, corrected for its size, and set against HSE06's band edges", "program": "VASP 6.6.1, with our DFT code for the band edges and the permittivity, and pydefect 0.10.1 for the correction"}, "notes": ["Charges from +1 to −1 were calculated, in a supercell of 80 atoms whose images lie 11.2 Å apart. There, at one mean-value k-point, away from Γ, VASP relaxed twelve defect structures with PBEsol, and then, with r²SCAN, the best at each charge that the defect held. A relaxation stops, often at its first step in the second functional, once it is predicted to gain under 4 meV more in the first or 8 meV in the second, and that gain is counted. One that runs out of steps may have up to 50 meV left. The size correction (after Kumagai and Oba) uses a static permittivity of 25 to 32 by axis. Of three sites it is on the one that is lowest at a charge of +1, by 0.02 and 0.02 eV in PBEsol. Its other charges were started only there, and on another site its levels may differ.", "Only the nearest neighbours are listed, so longer bonds may be left out. In such a compound of W, HSE06's gap may be too wide as well as too narrow, and the levels' depths err with it. The edges' error also passes into the formation energies of charged states, and of those with a shallow or localised carrier.", "The remaining notes are on the crystal's structure and ground state.", "In a wide-gap oxide of Ti, V, Nb, Ta, Mo or W, the gap in r²SCAN is typically 0 to 15% below the measured edge of absorption, by our tests.", "With spin–orbit coupling a gap in r²SCAN is usually too narrow, so it needn't be nearer the real one than the gap without."], "caution": "Some of these results are doubtful; see the notes after them.", "structure": {"cell": {"a": 5.627, "b": 5.607, "c": 9.713, "beta": 125.35}, "sites": [["Sr", "4e", 0.2524, 0.017, 0.7495], ["Zn", "2a", 0, 0, 0], ["W", "2d", 0.5, 0, 0.5], ["O", "4e", 0.2077, 0.0063, 0.2609], ["O", "4e", 0.2666, 0.7173, 0.0273], ["O", "4e", 0.3125, 0.2373, 0.0279]], "relaxed_in": "r²SCAN", "starting_structure": "a measured one from the Crystallography Open Database"}, "values": {"host_band_gap_eV": 4.58, "stable_charges": [1, 0], "further_charges_may_be_stable": true, "transition_levels": [{"charges": "+1/0", "above_valence_band_eV": 3.6, "below_conduction_band_eV": 0.98, "kind": "electron localised at the defect"}], "formation_energy_with_fermi_level_at_valence_band_top_eV": {"+1": -2.48, "0": 1.11}, "formation_energy_with_fermi_level_in_mid_gap_eV": -0.19, "growth_for_these_energies": {"favours_the_defect": "most", "chemical_potentials_from_elements_at_0_K_eV": {"F": -4.76, "O": -3.27}, "in_equilibrium_with": ["elemental Zn", "solid SrF₂ from the Materials Project", "solid SrWO₄ from the Materials Project"]}, "unpaired_electrons": {"+1": 0, "0": 1}, "capture_of_a_carrier": {"charge_before": 0, "captures": "hole", "zero_phonon_line_eV": 3.6, "relaxation_energy_eV": 1.0, "mean_phonon_energy_meV": 75, "huang_rhys_factor": 13.4, "classical_barrier_to_nonradiative_capture_eV": 1.68, "emission_peak_if_radiative_eV": 2.59, "emission_width_at_300_K_eV": 0.68}}, "ground_state": {"method": "r²SCAN", "program": "our DFT code", "energy_above_hull_meV_per_atom": 0, "magnetic_order": "none"}, "notes_on_the_results": {"notes": ["The perfect crystal gains by a distortion that a defect or a carrier set off in another calculation, so it is probably unstable at 0 K, and these numbers are for the undistorted form.", "Aligned by the mean electrostatic potential, HSE06's valence-band top lies 0.88 eV below r²SCAN's, and its conduction-band bottom 0.37 eV above r²SCAN's, whose gap is 3.32 eV with the supercell's settings. These values leave out spin–orbit coupling, which narrows the ground state's gap by 0.10 eV. Unless it is said below, a deep level stays put while those edges move, so its depth changes by that edge's shift.", "At the level (+1/0) the electron is localised on a single W (one with 1 F and 5 O neighbours). Its energy is taken from the orbital that it fills, in the distorted cell with that orbital empty, since r²SCAN would spread it out, and moves with the conduction-band bottom from r²SCAN to HSE06. It isn't known whether the defect can turn negative, since no starting structure put a second electron into the first one's distortion.", "At a charge of +1, it has 1 Zn at 2.18 Å, 1 W at 2.18 Å and 3 Sr at 2.54 to 2.83 Å, where O had 1 W at 1.92 Å, 1 Zn at 2.09 Å and 3 Sr at 2.56 to 2.81 Å. At a charge of 0 the defect has the localised electron. 70% of its orbital is on one W, with 23% in all on three O nearby. The W's 5 bonds to O, of 1.80 to 1.90 Å, lengthen by between 0.00 and 0.09 Å, and its bond to F, of 2.18 Å, shortens by 0.01 Å.", "At a charge of 0 the defect can capture a hole from the valence-band top, which frees 3.60 eV. The atoms then move, by 2.5 amu^½ Å in mass-weighted distance, and give 1.00 eV to phonons, so the emission peaks at 2.59 eV. Of that relaxation, 0.36 eV is the correction for the cell's size, mostly for the ions' polarisation beyond it. The motion and its forces are only those within the cell. By the forces that set off that motion, the phonons' mean energy is 75 meV, and so the Huang–Rhys factor is 13. That makes the band 0.65 eV wide at half its height in the cold, and 0.68 eV at 300 K. The two states' parabolas cross 1.7 eV up, which is the classical barrier to capture without light. Any error in HSE06's gap passes into these energies. Stiff modes rule the phonons' mean energy, so the Huang–Rhys factor is a lower bound. The hole is taken from its band's edge, though by this method it first traps itself in this crystal, by 0.48 eV, which would lower the zero-phonon line by as much. In our tests in GaN, this method's emission peaks were 0.15 to 0.9 eV too low.", "At a charge of −1 the extra electrons spread widely from each of the search's usual starting structures that settled in PBEsol, whose conduction band lies too low. So four distorted starting structures were relaxed again at a k-point where that band lies 0.08 eV higher. None gave a settled structure with those electrons localised in the gap. A DX centre isn't ruled out.", "By this method an electron also traps itself in the perfect crystal, by 0.57 eV, so no more than the rest of its depth binds it to the defect.", "F₂ and O₂ are taken as no richer than at 1000 K and 1 bar, and all else is at 0 K. With the Fermi level less than 2.48 eV above the valence-band top its energy is below zero, so it would form until it had pushed the Fermi level back. The supercell's shape and volume were held, and the strain around this F reaches its images, so the formation energies may be too high or too low."], "on_the_method": {"known_error": "Twenty donors' levels were 0.15 eV from measured ones on average, but the seven deeper than 0.1 eV were 0.4 off and the worst 1.4; formation energies were 0.5 eV off for Schottky and Frenkel pairs, nearly all in halides, and a like calculation of neutral oxygen vacancies was 0.8 eV off."}}, "run_times": {"this_property": ["Our DFT code, r²SCAN single point (20 atoms, 36 k-points): 8 s on 4 vCPUs (AMD EPYC 9R45).", "Our DFT code, HSE06 single point with band energies (20 atoms, 24 k-points, bands at 6 k-points): 1.9 min on 16 vCPUs (AMD EPYC).", "Our DFT code, r²SCAN single point with band energies (20 atoms, 80 k-points, bands at 4 k-points): 14 s on 4 vCPUs (AMD EPYC).", "Our DFT code, r²SCAN DFPT Γ-point phonons, permittivity and Born charges with their ground state (20 atoms, 36 k-points, further k-points of its own for the field's response): 29 s on 16 vCPUs (AMD EPYC).", "pydefect, finite-size charge corrections, 14 runs: 1 to 3 s each on 4 vCPUs, summing to 29 s.", "Its runs, timed or not, include those on the perfect crystal, and any on an element, but not those behind its hull of competing phases."]}}